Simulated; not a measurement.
{"formula": "Zr2Zn3Al", "space_group": "P6_3/mmc", "property": "magnetic ground state among collinear orders", "method": {"name": "r²SCAN", "program": "dft", "known_error": "On metals with no moment on V to Ni or in an f shell in our tests, it told rightly whether a magnet has a net moment or is an antiferromagnet in 4 of 7, gave moments to 7 of 18 that have no magnetic order, and made weak magnets' moments several times too large. Its competing phases and elements may have used any of our builds. Put on one zero, their energies agreed within 0.13 meV per atom in nine of ten, but about one magnetic run in fifty ended in another state."}, "notes": ["The moments are spins alone, and a site's is that within a sphere whose radius is about 0.4 of its atom's shortest bond.", "r²SCAN can give a metal moments that are too large, or that the real one lacks, and can choose the wrong order."], "caution": "Some of these results are doubtful; see the notes after them.", "values": {"magnetic_order": "antiferromagnetic", "kind_of_order_is_decided_in_this_method": false, "net_moment_μB_per_formula_unit": 0.0, "site_moments_μB": {"Zr": [0.55, -0.55]}, "list_of_orders": [{"order": "parallel spins", "energy_meV_per_magnetic_atom": 0}, {"order": "the ground state's order (spins opposed in none of the Zr–Zr pairs at 3.11 Å, 1/3 at 3.23 Å and all at 6.16 Å)", "energy_meV_per_magnetic_atom": 5.3}, {"order": "spins opposed in none of the Zr–Zr pairs at 3.11 Å, 1/3 at 3.23 Å and 2/3 at 6.16 Å", "energy_meV_per_magnetic_atom": 7.3}, {"order": "spins opposed in none of the Zr–Zr pairs at 3.11 Å, 2/3 at 3.23 Å and none at 6.16 Å (0.4 μB on Zr)", "energy_meV_per_magnetic_atom": 32}, {"order": "spins opposed in all of the Zr–Zr pairs at 3.11 Å, 1/3 at 3.23 Å and all at 6.16 Å (0.3 μB on Zr)", "energy_meV_per_magnetic_atom": 63}]}, "structure": {"cell": {"a": 5.256, "c": 8.416}, "sites": [["Zr", "4f", "1/3", "2/3", 0.0676], ["Zn", "6h", 0.8264, 0.6528, 0.25], ["Al", "2a", 0, 0, 0]], "relaxed_in": "r²SCAN", "starting_structure": "a calculated one from the Alexandria database"}, "ground_state": {"method": "r²SCAN", "program": "dft", "energy_above_hull_meV_per_atom": 2}, "notes_on_the_results": {"notes": ["By their coarse meshes of k-points, the list's energies can be several meV off.", "The magnetic order is undecided, since the lowest states are too close to rank with confidence. One of them has a net moment of 1.9 μB per formula unit, and the values are for another. Spins are parallel out to 3.07 Å, and opposed in 1/3 of the Zr–Zr pairs at 3.24 Å. The spins form (100) layers 1.5 to 3.0 Å apart, two up and two down.", "This is the lowest state found from ten collinear starts. The list's distances and energies, per Zr, are from rougher runs with fewer k-points, on the structure relaxed from parallel spins. With the two compared states relaxed and with the full k-points, this state lies 1.7 meV per Zr below parallel spins. The list leaves out further states, from +41 up.", "In its magnetic order, a distortion strains the crystal by up to 0.5% and shifts atoms by up to 0.02 Å, which is averaged out in the structure that is given."]}}